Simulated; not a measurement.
{"subject": "A step of wet etching: the Si–Ge bond of SiH(GeH₃)(SiH₃)–GeH₃, attacked in water by water, with 3 further water molecules", "context": "The cluster is a free molecule that stands for one site of SiGe, with no lattice to hold it. The etchant is met in rinses and every aqueous bath. Clusters and etchants are crossed systematically, so this needn't be a workable etch, and one step's rate isn't a film's etch rate.", "cluster_smiles": "[SiH3][SiH:1]([GeH3])[GeH3:2]", "etchant_smiles": "[OH2:3]", "numbered_atoms": "1 is the centre, 2 leaves it, and 3 or an atom like it attacks. Protons on N, O, S and halogens are free to move, so the names are of the starting forms.", "total_charge": 0, "method": {"search": "A learned potential (OrbMol-v2), with a correction for the solvent that we fitted to DFT, searched at random for the complexes, intermediates and saddles, with protons passing directly or by way of the other molecules. It kept only paths on which the named etchant breaks the named bond, though a water may bind the centre too, and which leave the cluster's other bonds whole. So an attack by another of the molecules, on another bond or on a capping group may be faster. Most of that search ran on a quicker network that we taught to copy the potential, which then refined the lowest. All structures are closed shells, so no path by way of radicals, or of the solid's own electrons and holes, was searched.", "structures_and_vibrations": "B3LYP-D4 in PySCF, in a C-PCM continuum of water with SMD's radii (but at least 2 Å for metals), then converged the lowest candidates, followed each saddle downhill to both its ends by relaxations in short steps, and gave the vibrations, by differences of its forces. Its basis is def2-SVP on H to F, and def2-TZVP on heavier atoms without the main groups' f functions, with diffuse functions on N, chalcogens and halogens. Every structure, vibration and energy here is from DFT or beyond. ", "energies": "Final energies are single points by PySCF, in the def2-TZVPD basis with density fitting, in SMD's continuum of water at 25 °C, with SMD18's radii for Br and I and at least 2 Å for each metal. Elements past Kr have def2's scalar-relativistic core potentials, and there is no other relativity, no spin–orbit coupling and no counterpoise correction. The second continuum is C-PCM, with 1.2 times the van der Waals radii (1.32 Å for H, and at least 2.4 Å for metals) and no surface tensions. The values in a vacuum are on the same structures. There most ions with two or more negative charges don't bind their last electrons, which only the basis holds in. CCSD(T) is a composite estimate of its basis limit in a vacuum, with ωB97M-V's solvation energy added: Hartree–Fock in quadruple zeta, MP2's correlation extrapolated from triple and quadruple zeta (both by PySCF), and Psi4's DLPNO-CCSD(T) less its local MP2 in triple zeta, with its normal cut-offs, but for a tight one on pairs and looser ones on triples. The bases are jun-cc-pV(n+d)Z for H, B to F and Al to Cl, cc-pwCVnZ for the d block, and aug-cc-pwCVnZ less its highest diffuse shell for the heavier p block, with core potentials from Cu on. The d block's outer cores and the heavier p block's d shells are correlated, and other cores are frozen. On 14 small reactions of ours, the local approximation was 0.014 eV (0.6% of their mean size) from canonical CCSD(T) on average, and at most 0.04 eV (3%), and bound every complex a little too weakly. ωB97M-V was repeated in def2-QZVPPD, as a check of the basis. Psi4 repeated ωB97M-V as a second code, with PCMSolver's IEF-PCM on the same spheres, in the median of five tilings. It began from PySCF's orbitals in a small basis, and took from PySCF SMD's surface tensions and any core potentials' integrals.", "charges_and_bond_orders": "Charges, Wiberg's bond orders (both in intrinsic atomic orbitals) and frontier levels are ωB97M-V's in SMD. Atoms are numbered by their lines in that point's own structure, and angles are in degrees.", "free_energies": "A free energy adds to each method's energy the zero-point and thermal terms of a rigid rotor and harmonic oscillator, with Grimme's free-rotor entropy for soft modes, at 1 mol/L. Each state is the lowest arrangement that was found for it, with no symmetry number or entropy of conformers, so values are for one bond. Changes of conformer and of hydrogen bonds, the moves of protons away from an intermediate's centre or within the reactants' and products' complexes, and a metal's uptake of water are all taken to be fast.", "barriers_and_rates": "The barrier is the largest rise in free energy along the path, from the separate reactants, their complex, or any intermediate that is reached before that rise's top. B3LYP-D4, with estimated thermal terms, judges which minima off the path are so reached. But where such a minimum seemed deep enough to raise the barrier, and its way in lay within about 30 kJ/mol of that top, ωB97M-V at 25 °C settles it for all methods. Every method's barrier is along the path that is lowest by ωB97M-V, which needn't be its own lowest. Rates are Eyring's, with no tunnelling or recrossing. The continuum is that of pure water at 25 °C at every temperature, which is a rough stand-in for a hot or concentrated bath, and its own entropy is counted in the energy. Bringing molecules together costs a gas's entropy here, so a barrier from the separate reactants probably grows too fast with temperature, by roughly 15 kJ/mol in 100 K, and these rates give no reliable activation energy."}, "known_errors": "These calculations missed their check against measurements, in every method. On 31 measured rates of molecules in water, ωB97M-V's barriers are 13 kJ/mol (17%) off on average, which is over a hundredfold in rate. It orders 49 of 53 clearly different pairs of molecules' rates rightly, but its differences are about as far off as the measured ones are large. Against 19 etch rates of Si, Ge and their compounds, each taken as one site's barrier, it's 27 kJ/mol (30%) off, and orders only 16 of 21 clear pairs rightly, so it doesn't predict selectivities. Its 22 activation energies are 30 kJ/mol (51%) too low on average. No molecule tested an oxidation, fluoride's attack on Si, or any bond of Si or Ge but Si–O, and nothing tested HfO₂, ZrO₂, a low-k film or any III–V compound but AlN. For bonds of Ge, ωB97M-V rightly makes SiGe slower than Si in TMAH, but with a barrier 40 kJ/mol (46%) too high. That of Ge in H₂O₂ is 57 (83%) too high, which wrongly makes it slower than Si there, though it really etches far faster. In our own tests, three new searches in place of the one, with an earlier and less thorough way of following them up, moved 102 barriers by 4 kJ/mol (6%) on average, 13 of them by over 10, and by at most 26. Converging and vibrating the structures again in a triple-zeta basis on every atom moved 21 smaller cases' barriers by 1.2 kJ/mol (1.4%) on average, and by at most 4. The forces leave out the grid's response. Adding it, on a finer grid, moved 34 structures' free energies by 0.3 kJ/mol on average (0.4% of a typical barrier), and by at most 3.", "separate_reactants": {"about": "The zero of every level is the cluster alone at 1 mol/L, and the etchant together with its waters at 13.8 mol/L, which is pure water's 55.3 shared among such clusters, each in the continuum.", "cluster": {"centre": "Si2", "centre's_charge": 0.09, "centre's_neighbours": [{"atoms": "Si2–Ge4", "group": "GeH₃, which leaves", "length_ang": 2.392, "bond_order": 0.99, "charge": 0.25}, {"atoms": "Si2–Si1", "group": "SiH₃", "length_ang": 2.343, "bond_order": 1.0, "charge": 0.41, "angle_from_the_leaving_atom": 110}, {"atoms": "Si2–Ge3", "group": "GeH₃", "length_ang": 2.392, "bond_order": 0.99, "charge": 0.25, "angle_from_the_leaving_atom": 110}, {"atoms": "Si2–H8", "group": "H", "length_ang": 1.49, "bond_order": 0.96, "charge": -0.1, "angle_from_the_leaving_atom": 109}], "highest_filled_eV": -9.526, "lowest_empty_eV": 1.182}, "etchant_with_its_waters": {"molecules": "4 H₂O", "highest_filled_eV": -11.552}}, "mechanism": "associative: the centre takes a new group, and the bond breaks afterwards", "lowest_path_found": [{"point": "the reactants' complex", "molecules": "Ge₂Si₂H₁₀ + 4 H₂O", "free_energy_at_25_C_kJ_per_mol": {"ωB97M-V": 20.7, "PBE0-D3(BJ)": 19.9, "r²SCAN-D4": 20.8, "LC-ωPBE-D3(BJ)": 19.5, "ωB97M-V in C-PCM": 32.9}, "energy_without_thermal_terms_by_ωB97M-V_kJ_per_mol": -23.3, "centre": "Si2", "centre's_charge": 0.08, "centre's_neighbours": [{"atoms": "Si2–Ge4", "group": "GeH₃, which leaves", "length_ang": 2.392, "bond_order": 0.99, "charge": 0.24}, {"atoms": "Si2–Si1", "group": "SiH₃", "length_ang": 2.343, "bond_order": 1.0, "charge": 0.42, "angle_from_the_leaving_atom": 110}, {"atoms": "Si2–Ge3", "group": "GeH₃", "length_ang": 2.394, "bond_order": 0.99, "charge": 0.24, "angle_from_the_leaving_atom": 109}, {"atoms": "Si2–H12", "group": "H", "length_ang": 1.487, "bond_order": 0.96, "charge": -0.1, "angle_from_the_leaving_atom": 109}]}, {"point": "saddle 1", "what": "Between the two ends of its descents, Si2–O8 forms, H24 moves from O8 to O7 and H25 moves from O7 to O6.", "unstable_mode_per_cm": "470i", "that_mode_mostly_changes": ["O7–H25", "O6–H25"], "free_energy_at_25_C_kJ_per_mol": {"ωB97M-V": 114.5, "PBE0-D3(BJ)": 107.1, "r²SCAN-D4": 99.9, "LC-ωPBE-D3(BJ)": 120.3, "ωB97M-V in C-PCM": 121.3}, "energy_without_thermal_terms_by_ωB97M-V_kJ_per_mol": 71.9, "note": "By ωB97M-V, with the thermal terms, it lies under a neighbouring minimum, and so is no barrier from that side.", "centre": "Si2", "centre's_charge": 0.47, "centre's_neighbours": [{"atoms": "Si2–Ge4", "group": "GeH₃, which leaves", "length_ang": 2.666, "bond_order": 0.61, "charge": -0.08}, {"atoms": "Si2–Si1", "group": "SiH₃", "length_ang": 2.338, "bond_order": 0.97, "charge": 0.35, "angle_from_the_leaving_atom": 86}, {"atoms": "Si2–Ge3", "group": "GeH₃", "length_ang": 2.393, "bond_order": 0.95, "charge": 0.18, "angle_from_the_leaving_atom": 88}, {"atoms": "Si2–O8", "group": "OH", "length_ang": 1.858, "bond_order": 0.41, "charge": -0.85, "hydrogen_bonds_accepted": 2, "angle_from_the_leaving_atom": 176}, {"atoms": "Si2–H12", "group": "H", "length_ang": 1.491, "bond_order": 0.9, "charge": -0.15, "angle_from_the_leaving_atom": 84}], "other_changing_bonds": [{"atoms": "O6–H25", "length_ang": 1.166, "bond_order": 0.46}, {"atoms": "O7–H24", "length_ang": 1.022, "bond_order": 0.67}, {"atoms": "O7–H25", "length_ang": 1.258, "bond_order": 0.38}, {"atoms": "O8–H24", "length_ang": 1.573, "bond_order": 0.17}]}, {"point": "intermediate 1", "what": "an adduct", "molecules": "Ge₂Si₂H₁₁O⁻ + H₃O⁺ + 2 H₂O", "free_energy_at_25_C_kJ_per_mol": {"ωB97M-V": 115.1, "PBE0-D3(BJ)": 111.6, "r²SCAN-D4": 108.5, "LC-ωPBE-D3(BJ)": 127.2, "ωB97M-V in C-PCM": 128.2}, "energy_without_thermal_terms_by_ωB97M-V_kJ_per_mol": 70.4, "centre": "Si2", "centre's_charge": 0.59, "centre's_neighbours": [{"atoms": "Si2–Ge4", "group": "GeH₃, which leaves", "length_ang": 2.951, "bond_order": 0.36, "charge": -0.2}, {"atoms": "Si2–Si1", "group": "SiH₃", "length_ang": 2.332, "bond_order": 0.98, "charge": 0.36, "angle_from_the_leaving_atom": 80}, {"atoms": "Si2–Ge3", "group": "GeH₃", "length_ang": 2.388, "bond_order": 0.95, "charge": 0.17, "angle_from_the_leaving_atom": 81}, {"atoms": "Si2–O7", "group": "OH", "length_ang": 1.756, "bond_order": 0.55, "charge": -0.89, "hydrogen_bonds_accepted": 1, "angle_from_the_leaving_atom": 170}, {"atoms": "Si2–H12", "group": "H", "length_ang": 1.48, "bond_order": 0.91, "charge": -0.14, "angle_from_the_leaving_atom": 76}]}, {"point": "held point 1", "what": "No lower saddle was found for this part, in which Si2–Ge4 breaks. In its place this is the structure relaxed with Si2–Ge4 held apart, from which DFT falls to the bonded side when it's let go.", "force_left_on_that_bond_eV_per_ang": 0.03, "free_energy_at_25_C_kJ_per_mol": {"ωB97M-V": 121.3, "PBE0-D3(BJ)": 124.1, "r²SCAN-D4": 118.1, "LC-ωPBE-D3(BJ)": 137.0, "ωB97M-V in C-PCM": 136.0}, "energy_without_thermal_terms_by_ωB97M-V_kJ_per_mol": 84.4, "centre": "Si2", "centre's_charge": 0.69, "centre's_neighbours": [{"atoms": "Si2–Ge4", "group": "GeH₃, which leaves", "length_ang": 3.909, "bond_order": 0.04, "charge": -0.4}, {"atoms": "Si2–Si1", "group": "SiH₃", "length_ang": 2.352, "bond_order": 0.97, "charge": 0.37, "angle_from_the_leaving_atom": 81}, {"atoms": "Si2–Ge3", "group": "GeH₃", "length_ang": 2.401, "bond_order": 0.95, "charge": 0.18, "angle_from_the_leaving_atom": 75}, {"atoms": "Si2–O7", "group": "OH", "length_ang": 1.694, "bond_order": 0.7, "charge": -0.87, "hydrogen_bonds_accepted": 1, "angle_from_the_leaving_atom": 164}, {"atoms": "Si2–H12", "group": "H", "length_ang": 1.476, "bond_order": 0.93, "charge": -0.13, "angle_from_the_leaving_atom": 63}], "other_imaginary_modes_counted_as_real_per_cm": ["30i"]}, {"point": "intermediate 2", "what": "an intermediate with the bond broken and a new group on the centre", "molecules": "GeSi₂H₈O + GeH₃⁻ + H₃O⁺ + 2 H₂O", "free_energy_at_25_C_kJ_per_mol": {"ωB97M-V": 111.2, "PBE0-D3(BJ)": 109.2, "r²SCAN-D4": 103.4, "LC-ωPBE-D3(BJ)": 126.5, "ωB97M-V in C-PCM": 127.7}, "energy_without_thermal_terms_by_ωB97M-V_kJ_per_mol": 67.9, "centre": "Si2", "centre's_charge": 0.69, "centre's_neighbours": [{"atoms": "Si2–Ge4", "group": "GeH₃, which leaves", "length_ang": 4.1, "bond_order": 0, "charge": -0.35}, {"atoms": "Si2–Si1", "group": "SiH₃", "length_ang": 2.346, "bond_order": 0.98, "charge": 0.39, "angle_from_the_leaving_atom": 156}, {"atoms": "Si2–Ge3", "group": "GeH₃", "length_ang": 2.398, "bond_order": 0.95, "charge": 0.18, "angle_from_the_leaving_atom": 84}, {"atoms": "Si2–O7", "group": "OH", "length_ang": 1.684, "bond_order": 0.72, "charge": -0.87, "hydrogen_bonds_accepted": 1, "angle_from_the_leaving_atom": 49}, {"atoms": "Si2–H12", "group": "H", "length_ang": 1.489, "bond_order": 0.92, "charge": -0.14, "angle_from_the_leaving_atom": 80}]}, {"point": "saddle 2", "what": "Between the two ends of its descents, H21 moves from O8 to O6 and H22 moves from O6 to Ge4.", "unstable_mode_per_cm": "1290i", "that_mode_mostly_changes": ["O6–H22", "Ge4–H22"], "free_energy_at_25_C_kJ_per_mol": {"ωB97M-V": 113.3, "PBE0-D3(BJ)": 106.4, "r²SCAN-D4": 94.7, "LC-ωPBE-D3(BJ)": 122.1, "ωB97M-V in C-PCM": 125.7}, "energy_without_thermal_terms_by_ωB97M-V_kJ_per_mol": 83.4, "centre": "Si2", "centre's_charge": 0.72, "centre's_neighbours": [{"atoms": "Si2–Ge4", "group": "GeH₃, which leaves", "length_ang": 4.073, "bond_order": 0, "charge": -0.11}, {"atoms": "Si2–Si1", "group": "SiH₃", "length_ang": 2.356, "bond_order": 0.96, "charge": 0.33, "angle_from_the_leaving_atom": 69}, {"atoms": "Si2–Ge3", "group": "GeH₃", "length_ang": 2.4, "bond_order": 0.94, "charge": 0.18, "angle_from_the_leaving_atom": 117}, {"atoms": "Si2–O6", "group": "OH", "length_ang": 1.655, "bond_order": 0.79, "charge": -0.92, "hydrogen_bonds_accepted": 1, "angle_from_the_leaving_atom": 44}, {"atoms": "Si2–H12", "group": "H", "length_ang": 1.492, "bond_order": 0.9, "charge": -0.16, "angle_from_the_leaving_atom": 134}], "other_changing_bonds": [{"atoms": "Ge4–H22", "length_ang": 1.86, "bond_order": 0.53}, {"atoms": "O6–H21", "length_ang": 1.411, "bond_order": 0.26}, {"atoms": "O6–H22", "length_ang": 1.237, "bond_order": 0.39}, {"atoms": "O8–H21", "length_ang": 1.069, "bond_order": 0.58}]}, {"point": "the products' complex", "molecules": "GeSi₂H₈O + GeH₄ + 3 H₂O", "free_energy_at_25_C_kJ_per_mol": {"ωB97M-V": -18.5, "PBE0-D3(BJ)": -3.4, "r²SCAN-D4": -13.5, "LC-ωPBE-D3(BJ)": -12.8, "ωB97M-V in C-PCM": -10.9}, "energy_without_thermal_terms_by_ωB97M-V_kJ_per_mol": -59.1, "centre": "Si2", "centre's_charge": 0.72, "centre's_neighbours": [{"atoms": "Si2–Ge4", "group": "GeH₄, which leaves", "length_ang": 4.641, "bond_order": 0, "charge": 0.38}, {"atoms": "Si2–Si1", "group": "SiH₃", "length_ang": 2.352, "bond_order": 0.97, "charge": 0.35}, {"atoms": "Si2–Ge3", "group": "GeH₃", "length_ang": 2.399, "bond_order": 0.95, "charge": 0.19}, {"atoms": "Si2–O6", "group": "OH", "length_ang": 1.666, "bond_order": 0.75, "charge": -0.9, "hydrogen_bonds_accepted": 1}, {"atoms": "Si2–H12", "group": "H", "length_ang": 1.491, "bond_order": 0.91, "charge": -0.15}]}], "barrier": {"at_25_C_kJ_per_mol": {"ωB97M-V": 121.3, "PBE0-D3(BJ)": 124.1, "r²SCAN-D4": 118.1, "LC-ωPBE-D3(BJ)": 137.0, "ωB97M-V in C-PCM": 136.0}, "range_over_the_methods_kJ_per_mol": 18.9, "that_range_as_percent_of_ωB97M-V's_barrier": 16, "by_ωB97M-V_it_runs": "from the separate reactants to held point 1", "its_parts_by_ωB97M-V_kJ_per_mol": {"energy_in_a_vacuum": 181.8, "the_continuum": -97.4, "zero_point_energy": -5.4, "thermal_enthalpy": 0.5, "minus_T_times_entropy": 41.8}, "the_same_rise_by_the_structures'_B3LYP-D4_kJ_per_mol": 130.5, "the_same_rise_in_repeats_kJ_per_mol": {"ωB97M-V/def2-QZVPPD": 122.6, "ωB97M-V by Psi4": 121.2}}, "rates": [{"celsius": 25, "barrier_by_ωB97M-V_kJ_per_mol": 121.3, "log10_of_the_rate_per_second_in_pure_water": {"ωB97M-V": -8.5, "PBE0-D3(BJ)": -9.0, "r²SCAN-D4": -7.9, "LC-ωPBE-D3(BJ)": -11.2, "ωB97M-V in C-PCM": -11.0}}, {"celsius": 80, "barrier_by_ωB97M-V_kJ_per_mol": 129.9, "log10_of_the_rate_per_second_in_pure_water": {"ωB97M-V": -6.3, "PBE0-D3(BJ)": -6.8, "r²SCAN-D4": -5.9, "LC-ωPBE-D3(BJ)": -8.7, "ωB97M-V in C-PCM": -8.5}}, {"celsius": 160, "barrier_by_ωB97M-V_kJ_per_mol": 142.5, "log10_of_the_rate_per_second_in_pure_water": {"ωB97M-V": -4.2, "PBE0-D3(BJ)": -4.6, "r²SCAN-D4": -3.8, "LC-ωPBE-D3(BJ)": -6.1, "ωB97M-V in C-PCM": -6.0}}], "net_reaction": {"about": "That bond's reaction with the neutral reagent, between separate molecules in the continuum with no explicit water, each at 1 mol/L but for water, which is pure. Against eight measured equilibria, ωB97M-V's net reactions are 28 kJ/mol (109%) too favourable for the four in which HF replaces a borate's OH, and 6 (47%) off on average for the rest.", "smiles": "O + [SiH3][SiH]([GeH3])[GeH3] >> O[SiH]([SiH3])[GeH3] + [GeH4]", "free_energy_at_25_C_kJ_per_mol": {"ωB97M-V": -47.2, "PBE0-D3(BJ)": -30.6, "r²SCAN-D4": -43.2, "LC-ωPBE-D3(BJ)": -37.7, "CCSD(T)": -41.5, "ωB97M-V in C-PCM": -51.4}, "energy_without_thermal_terms_by_ωB97M-V_kJ_per_mol": -28.7}, "other_saddles_or_held_points": {"about": "These are the structures' own B3LYP-D4 energies, with no thermal terms, above the reactants' complex. None is on the paths above.", "list": [{"between": ["the reactants' complex", "an intermediate with the bond broken and a new group on the centre"], "is_a_saddle": true, "energy_kJ_per_mol": 127.6, "changing_bonds_ang": ["Si–Ge 3.05"]}, {"between": ["the products' complex", "an intermediate with the bond broken and a new group on the centre"], "is_a_saddle": true, "energy_kJ_per_mol": 137.5, "changing_bonds_ang": ["Ge–H 2.63", "O–H 1.06", "O–H 1.44"]}]}, "starts_in_the_search": 8275, "doubts": ["Some of these results are doubtful; see the notes after them."], "series": ["SiH–GeH₃, with SiH₃ or GeH₃ on the centre, in which what changes is the number of GeH₃ groups on the centre", "SiH(GeH₃)(SiH₃)–GeH₃ with each etchant"], "structures_ang": {"the separate cluster": ["Si -1.937 -0.608 0.933", "Si -0.317 0.484 -0.358", "Ge 1.332 1.467 1.070", "Ge 0.727 -1.076 -1.842", "H -2.601 0.336 1.872", "H -1.293 -1.685 1.732", "H -2.983 -1.226 0.074", "H -0.971 1.559 -1.157", "H 0.694 2.475 2.049", "H 2.033 0.369 1.898", "H 2.407 2.207 0.246", "H 1.813 -0.384 -2.692", "H 1.397 -2.203 -1.029", "H -0.302 -1.716 -2.797"], "the reactants' complex": ["Si 1.280 3.384 -0.082", "Si 0.573 1.185 0.311", "Ge -1.201 1.181 1.919", "Ge 2.392 -0.127 1.141", "O -2.774 -1.154 -0.707", "O -1.148 -1.131 -2.926", "O -0.840 -2.515 0.691", "O 0.827 -2.417 -1.495", "H 2.374 3.427 -1.089", "H 1.788 3.979 1.183", "H 0.159 4.230 -0.576", "H 0.081 0.597 -0.963", "H -0.960 2.266 2.990", "H -2.561 1.465 1.244", "H -1.298 -0.182 2.636", "H 3.463 -0.360 0.055", "H 3.062 0.601 2.326", "H 1.900 -1.500 1.643", "H -2.919 -0.278 -0.318", "H -2.119 -1.596 -0.109", "H -1.783 -1.060 -2.170", "H -0.862 -0.220 -3.095", "H -0.441 -2.004 1.411", "H -0.163 -2.517 -0.030", "H 0.996 -3.281 -1.899", "H 0.173 -1.975 -2.092"], "saddle 1": ["Si 2.384 -1.033 -1.131", "Si 1.168 0.551 0.085", "Ge -0.838 1.365 -0.935", "Ge 2.494 2.373 -1.342", "O -1.336 -2.471 0.005", "O -3.332 -1.537 1.329", "O -1.912 0.072 2.446", "O 0.242 -0.623 1.188", "H 2.005 -0.938 -2.569", "H 2.171 -2.456 -0.724", "H 3.851 -0.781 -1.047", "H 1.802 1.241 1.245", "H -1.130 2.822 -0.501", "H -2.128 0.555 -0.647", "H -0.660 1.396 -2.472", "H 4.003 2.539 -0.916", "H 1.990 3.857 -1.164", "H 2.642 2.314 -2.910", "H -0.685 -1.817 0.386", "H -1.376 -2.271 -0.943", "H -3.666 -2.200 1.957", "H -2.624 -1.997 0.745", "H -2.152 0.980 2.199", "H -1.022 -0.130 1.983", "H -2.711 -0.736 1.906", "H 0.818 -1.075 1.826"], "intermediate 1": ["Si 1.307 -3.021 0.773", "Si 0.520 -0.829 0.660", "Ge -1.851 -0.667 0.425", "Ge 0.292 -1.593 -2.181", "O -0.919 2.948 0.127", "O 0.275 2.454 2.237", "O 0.811 -0.138 2.247", "O 0.375 2.210 -1.933", "H 2.516 -3.231 -0.069", "H 0.257 -3.978 0.331", "H 1.695 -3.428 2.162", "H 1.343 0.171 -0.058", "H -2.482 -2.045 0.122", "H -2.287 0.292 -0.709", "H -2.535 -0.137 1.718", "H -0.726 -2.511 -2.989", "H -0.026 -0.239 -2.978", "H 1.606 -1.970 -2.996", "H -1.774 2.482 0.149", "H -0.404 2.613 -0.706", "H -0.381 2.716 1.034", "H 1.115 2.938 2.279", "H 0.391 -0.589 2.996", "H 0.511 1.479 2.295", "H 0.163 2.777 -2.692", "H 0.207 1.294 -2.242"], "held point 1": ["Si 1.429 -2.850 0.769", "Si 0.501 -0.695 0.935", "Ge -1.865 -0.760 0.539", "Ge 0.165 -1.192 -2.928", "O -0.784 2.929 0.094", "O 0.559 2.679 2.222", "O 0.780 -0.043 2.474", "O 0.410 2.005 -1.890", "H 2.916 -2.809 0.784", "H 0.979 -3.522 -0.476", "H 0.975 -3.661 1.932", "H 1.209 0.273 0.073", "H -2.290 -2.042 -0.204", "H -2.388 0.452 -0.260", "H -2.583 -0.756 1.911", "H -0.832 -2.424 -2.740", "H -0.055 -1.078 -4.511", "H 1.480 -2.095 -3.042", "H -1.615 2.433 0.207", "H -0.277 2.507 -0.741", "H -0.228 2.816 0.973", "H 0.643 1.721 2.455", "H 0.363 -0.471 3.238", "H 0.099 3.094 2.970", "H 0.123 2.464 -2.697", "H 0.286 1.026 -2.087"], "intermediate 2": ["Si 1.908 -2.267 1.795", "Si -0.152 -1.521 0.956", "Ge -0.786 0.595 1.891", "Ge -2.881 -0.574 -1.954", "O 1.262 0.683 -1.625", "O 2.926 1.423 0.196", "O 0.008 -1.400 -0.716", "O -0.665 2.367 -1.562", "H 2.992 -1.311 1.448", "H 1.827 -2.372 3.276", "H 2.260 -3.601 1.239", "H -1.215 -2.515 1.268", "H -1.005 0.472 3.415", "H -2.092 1.118 1.256", "H 0.307 1.660 1.658", "H -4.191 -0.593 -1.045", "H -3.630 -0.910 -3.321", "H -2.918 1.018 -2.182", "H 0.836 -0.182 -1.297", "H 0.503 1.382 -1.611", "H 3.519 0.694 0.442", "H 2.391 1.584 0.992", "H -0.885 -1.243 -1.190", "H 1.945 0.967 -0.915", "H -1.481 1.861 -1.769", "H -0.785 2.661 -0.644"], "saddle 2": ["Si 1.686 -0.780 2.625", "Si 0.148 -1.562 1.020", "Ge 1.343 -1.878 -1.037", "Ge -0.696 2.274 2.098", "O -1.854 -1.284 -3.244", "O -1.125 -0.519 0.841", "O 0.200 2.130 -1.561", "O -1.797 0.475 -1.323", "H 1.066 -0.546 3.957", "H 2.746 -1.815 2.791", "H 2.346 0.478 2.188", "H -0.342 -2.898 1.469", "H 1.784 -0.529 -1.649", "H 2.620 -2.716 -0.799", "H 0.513 -2.622 -2.109", "H -1.931 3.211 2.381", "H 0.142 2.506 3.411", "H 0.115 3.209 1.107", "H -1.791 -0.882 -4.126", "H -1.067 -1.851 -3.171", "H -1.541 -0.021 -0.411", "H -0.984 0.568 1.416", "H 1.001 1.583 -1.632", "H 0.259 2.540 -0.677", "H -1.803 -0.199 -2.081", "H -1.036 1.128 -1.484"], "the products' complex": ["Si -1.267 -1.397 -2.556", "Si -0.281 -2.127 -0.549", "Ge -1.805 -1.908 1.290", "Ge -1.179 2.192 0.891", "O 2.555 2.207 0.453", "O 1.132 -1.306 -0.224", "O 1.756 0.104 2.057", "O 1.869 0.731 -1.745", "H -2.455 -2.246 -2.843", "H -0.322 -1.509 -3.700", "H -1.713 0.016 -2.452", "H 0.051 -3.575 -0.682", "H -2.727 -3.145 1.367", "H -1.037 -1.803 2.626", "H -2.703 -0.661 1.162", "H -0.984 1.623 2.307", "H -2.671 2.496 0.663", "H -0.366 3.494 0.750", "H 2.661 0.558 -2.276", "H 1.419 -0.576 -0.849", "H 1.926 2.937 0.562", "H 2.263 1.522 1.105", "H 1.481 -0.474 1.306", "H 0.928 0.331 2.507", "H 2.166 1.342 -1.021", "H -0.697 1.174 -0.149"]}, "notes_on_the_results": {"doubts": ["The highest point of the climb is held point 1, and no saddle, so the barrier is only a rough one."]}, "run_times": ["search by a learned potential (OrbMol-v2) plus a model of solvation (26 atoms): 800 s on 32 vCPUs (AMD EPYC).", "convergence of saddles, with the descents to their ends, by B3LYP-D4 in C-PCM water, in PySCF, 8 runs (26 atoms): 375 to 1,796 s each on 8 vCPUs (AMD EPYC).", "relaxation of the lowest candidates by B3LYP-D4 in C-PCM water, in PySCF, 5 runs (26 atoms): 40 to 814 s each on 8 vCPUs (AMD EPYC, Intel Xeon).", "vibrations by B3LYP-D4 in C-PCM water, in PySCF, 8 runs (14 to 26 atoms): 206 to 1,273 s each on 16 vCPUs (AMD EPYC, Intel Xeon).", "def2-TZVPD single points in PySCF, in four functionals in SMD water, and in ωB97M-V also in C-PCM and a vacuum, 17 runs (3 to 26 atoms): 18 to 1,236 s each on 4 vCPUs (AMD EPYC, Intel Xeon).", "search by a learned potential (OrbMol-v2) plus a model of solvation, 3 runs (12 to 14 atoms): 18 to 287 s each on 16 vCPUs (AMD EPYC).", "relaxation of the lowest candidates by B3LYP-D4 in C-PCM water, in PySCF, 5 runs (3 to 14 atoms): 17 to 133 s each on 4 vCPUs (AMD EPYC).", "vibrations by B3LYP-D4 in C-PCM water, in PySCF, 4 runs (3 to 12 atoms): 7 to 265 s each on 4 vCPUs (AMD EPYC, Intel Xeon).", "search by a learned potential (OrbMol-v2) plus a model of solvation, 2 runs (3 to 5 atoms): 10 to 15 s each on 4 vCPUs (AMD EPYC).", "ωB97M-V/def2-QZVPPD single point in SMD water, in PySCF, 7 runs (26 atoms): 185 to 320 s each on 16 vCPUs (AMD EPYC, Intel Xeon).", "ωB97M-V/def2-QZVPPD single point in SMD water, in PySCF, 2 runs (12 to 14 atoms): 51 to 116 s each on 4 vCPUs (AMD EPYC, Intel Xeon)."]}